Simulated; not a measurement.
{"formula": "MgCoSi2O6", "space_group": "Pbca", "property": "orbital make-up of the electronic states", "method": {"name": "r²SCAN+U (U = 2.3 eV on Co), with Löwdin's projections of the states", "program": "our DFT code", "known_error": "In our tests on eleven compounds of Cr to Ni, VASP's U, which acts on other orbitals than our DFT code's, gave the d states 1 to 9 points more of the valence edge, in one made the lowest empty state another band's, and moved the d states' centre up by up to 0.4 eV and the anion's p down by up to 0.6 in the five where those were compared, while another choice of orbitals often changes a share by 10 to 60% of itself."}, "notes": ["Our DFT code projects the states on free atoms' orbitals, made orthogonal by Löwdin's method, and our own script averages over energy, so counts and shares are approximate.", "A shell's centre is the mean energy of the middle 80% of its filled states, over all its element's atoms, and its marks are the means around their 10% and 90% points. Its count includes its share of the bonds, so a formally empty shell has one too.", "What a shell has below the lowest energy that is counted, as in the 2s bands of N, O and F, is left out, so its count can be short.", "Energies are from the valence-band top, and states are counted down to −12 eV. A shell may have gaps between its marks, so its centre is a mean and needn't be a level. Weight in a distant band can pull a mark far out, and the centre too.", "The U lowers the filled states of the shell that it acts on and raises the empty ones, so these figures depend on its size.", "The shares of the highest filled and the lowest empty state are means over any states that are degenerate with them. Those within 0.3 eV can differ, since a flatter band nearby can outweigh that state.", "The rest of the states lies in shells that aren't named, such as most elements' outer s, or in no orbital, as between the atoms. Most metals' empty p shells aren't projected on, so their neighbours' counts and shares take in part of that weight.", "The remaining notes are on the crystal's structure and ground state.", "In our tests on oxides, the gap in r²SCAN with a U missed measured ones by 0.5 eV on average, and was about as often too wide as too narrow.", "r²SCAN+U can choose the wrong magnetic order, or give one to a crystal that really has none."], "caution": "The crystal's structure or ground state is in some doubt; see the notes after the results.", "values": {"filled_shells": {"Co 3d": {"electrons_per_atom": 7.2, "centre_eV": -2.28, "lower_mark_eV": -5.0, "upper_mark_eV": -0.2}, "Si 3p": {"electrons_per_atom": 0.9, "centre_eV": -5.11, "lower_mark_eV": -7.4, "upper_mark_eV": -2.4}, "O 2p": {"electrons_per_atom": 5.2, "centre_eV": -3.34, "lower_mark_eV": -6.5, "upper_mark_eV": -1.2}}, "shares_within_0.3_eV_of_the_valence_band_top_percent": {"Co 3d": 55, "O 2p": 41, "Si 3p": 1, "the rest": 3}, "shares_within_0.3_eV_of_the_conduction_band_bottom_percent": {"Co 3d": 94, "O 2p": 4, "the rest": 1}, "shares_of_the_highest_filled_state_percent": {"Co 3d": 63, "O 2p": 35, "the rest": 2}, "shares_of_the_lowest_empty_state_percent": {"Co 3d": 94, "O 2p": 4, "Si 3p": 1, "the rest": 2}}, "structure": {"cell": {"a": 5.191, "b": 18.239, "c": 8.874}, "sites": [["Mg", "8c", 0.1293, 0.1243, 0.155], ["Co", "8c", 0.1366, 0.1235, 0.5129], ["Si", "8c", 0.0525, 0.7279, 0.6591], ["Si", "8c", 0.2061, 0.0266, 0.8364], ["O", "8c", 0.0403, 0.6837, 0.1629], ["O", "8c", 0.0494, 0.6899, 0.4968], ["O", "8c", 0.096, 0.5526, 0.6983], ["O", "8c", 0.1711, 0.1962, 0.727], ["O", "8c", 0.1932, 0.567, 0.985], ["O", "8c", 0.204, 0.5624, 0.3376]], "relaxed_in": "r²SCAN+U (U = 2.3 eV on Co)", "starting_structure": "a calculated one from the Materials Project"}, "ground_state": {"method": "r²SCAN+U", "program": "our DFT code", "energy_above_hull_meV_per_atom": 0, "magnetic_order": "antiferromagnetic", "kind_of_order_is_decided_in_this_method": false}, "notes_on_the_results": {"notes": ["The remaining notes are on the crystal's structure and ground state.", "The magnetic order is undecided, since the lowest states are too close to rank with confidence.", "The electrons with a U may settle in several states, and this is the lowest that a search found in this cell."]}, "run_times": {"this_property": ["Our DFT code, r²SCAN+U single point with density of states (80 atoms, 45 k-points, 231-point k-mesh for the density of states, spin-polarised): 22 min on 16 vCPUs (Intel Xeon)."]}}